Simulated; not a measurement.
{"formula": "HfZr3O8", "space_group": "I-42m", "property": "shifts of the vibrations at Γ with pressure", "method": {"name": "harmonic modes at Γ, from force constants by perturbation theory in r²SCAN, in cells with 2% less and more volume, with the shape and atoms relaxed", "program": "The DFT code, with our own scripts for the modes and their slopes", "known_error": "In our tests on 14 insulators without moments, half of 62 measured slopes, all under 10 cm⁻¹ per GPa, were met within 0.4, and nine in ten within 1.1."}, "notes": ["A Grüneisen parameter is −d ln ν/d ln V, and a slope is that times the frequency over the bulk modulus, both at zero pressure and 0 K.", "In our tests, two codes' Grüneisen parameters differed by up to 0.15 for lines above 170 cm⁻¹, and mostly by up to 0.4 for those from 90 to 150, and none under 90 was compared. For a line near 90 cm⁻¹ that pressure softens fast, they were −5.9 and −4.4.", "Polar modes are taken at their transverse frequencies.", "The values leave out spin–orbit coupling.", "The remaining notes are on the crystal's structure and ground state.", "The gap in r²SCAN is typically 20 to 30% too narrow, by our tests."], "caution": "Some of these results are doubtful; see the notes after them.", "structure": {"cell": {"a": 5.084, "c": 10.444}, "sites": [["Hf", "2a", 0, 0, 0], ["Zr", "2b", 0, 0, 0.5], ["Zr", "4d", 0, 0.5, 0.25], ["O", "8i", 0.2487, 0.2487, 0.098], ["O", "8i", 0.2501, 0.2501, 0.8487]], "relaxed_in": "r²SCAN", "starting_structure": "an ordered model of a disordered alloy, made by putting other elements into a structure from the Materials Project or the Crystallography Open Database and relaxing it with the learned potential PET-OMat"}, "values": {"highest_mode_slope_cm-1_per_GPa": 1.9, "highest_mode_gruneisen_parameter": 0.49, "least_gruneisen_parameter_of_modes_from_50_cm-1": null, "modes": [{"frequency_cm-1": 73, "symmetry": "B2", "allowed_in": "Raman and infrared", "gruneisen_parameter": 13.1, "slope_cm-1_per_GPa": 5.2, "kinetic_energy_and_motion": "Hf 43%, Zr 35%, O 22%"}, {"frequency_cm-1": 90, "symmetry": "E", "allowed_in": "Raman and infrared", "gruneisen_parameter": 12.7, "slope_cm-1_per_GPa": 6.2, "kinetic_energy_and_motion": "O 84%"}, {"frequency_cm-1": 102, "symmetry": "B1", "allowed_in": "Raman", "gruneisen_parameter": 8.2, "slope_cm-1_per_GPa": 4.5, "kinetic_energy_and_motion": "Zr 76%, O 24%"}, {"frequency_cm-1": 126, "symmetry": "E", "allowed_in": "Raman and infrared", "gruneisen_parameter": 3.0, "slope_cm-1_per_GPa": 2.1, "kinetic_energy_and_motion": "Zr 66%, Hf 27%"}, {"frequency_cm-1": 141, "symmetry": "A1", "allowed_in": "Raman", "gruneisen_parameter": null, "slope_cm-1_per_GPa": null, "kinetic_energy_and_motion": "O 100%; stretches Hf–O and Zr–O"}, {"frequency_cm-1": 157, "symmetry": "A2", "allowed_in": "neither Raman nor infrared", "gruneisen_parameter": null, "slope_cm-1_per_GPa": null, "kinetic_energy_and_motion": "O 100%; stretches Zr–O"}, {"frequency_cm-1": 219, "symmetry": "E", "allowed_in": "Raman and infrared", "gruneisen_parameter": 1.5, "slope_cm-1_per_GPa": 1.8, "kinetic_energy_and_motion": "Zr 65%, Hf 25%"}, {"frequency_cm-1": 249, "symmetry": "E", "allowed_in": "Raman and infrared", "gruneisen_parameter": 1.51, "slope_cm-1_per_GPa": 2.0, "kinetic_energy_and_motion": "Zr 88%"}, {"frequency_cm-1": 275, "symmetry": "B2", "allowed_in": "Raman and infrared", "gruneisen_parameter": 1.78, "slope_cm-1_per_GPa": 2.6, "kinetic_energy_and_motion": "O 43%, Zr 34%, Hf 23%"}, {"frequency_cm-1": 296, "symmetry": "B2", "allowed_in": "Raman and infrared", "gruneisen_parameter": 1.14, "slope_cm-1_per_GPa": 1.8, "kinetic_energy_and_motion": "O 50%, Zr 50%"}, {"frequency_cm-1": 299, "symmetry": "B1", "allowed_in": "Raman", "gruneisen_parameter": 0.17, "slope_cm-1_per_GPa": 0.3, "kinetic_energy_and_motion": "O 76%, Zr 24%"}, {"frequency_cm-1": 303, "symmetry": "A1", "allowed_in": "Raman", "gruneisen_parameter": -1.64, "slope_cm-1_per_GPa": -2.7, "kinetic_energy_and_motion": "O 100%"}, {"frequency_cm-1": 333, "symmetry": "B2", "allowed_in": "Raman and infrared", "gruneisen_parameter": 1.01, "slope_cm-1_per_GPa": 1.8, "kinetic_energy_and_motion": "O 72%, Zr 27%; stretches Zr–O"}, {"frequency_cm-1": 442, "symmetry": "E", "allowed_in": "Raman and infrared", "gruneisen_parameter": 2.05, "slope_cm-1_per_GPa": 4.9, "kinetic_energy_and_motion": "O 99%"}, {"frequency_cm-1": 446, "symmetry": "E", "allowed_in": "Raman and infrared", "gruneisen_parameter": 0.67, "slope_cm-1_per_GPa": 1.6, "kinetic_energy_and_motion": "O 89%; stretches Zr–O"}, {"frequency_cm-1": 469, "symmetry": "E", "allowed_in": "Raman and infrared", "gruneisen_parameter": 1.25, "slope_cm-1_per_GPa": 3.2, "kinetic_energy_and_motion": "O 91%"}, {"frequency_cm-1": 482, "symmetry": "E", "allowed_in": "Raman and infrared", "gruneisen_parameter": 1.14, "slope_cm-1_per_GPa": 3.0, "kinetic_energy_and_motion": "O 88%"}, {"frequency_cm-1": 598, "symmetry": "B2", "allowed_in": "Raman and infrared", "gruneisen_parameter": 0.94, "slope_cm-1_per_GPa": 3.0, "kinetic_energy_and_motion": "O 92%"}, {"frequency_cm-1": 603, "symmetry": "B1", "allowed_in": "Raman", "gruneisen_parameter": 1.06, "slope_cm-1_per_GPa": 3.5, "kinetic_energy_and_motion": "O 100%; stretches Zr–O"}, {"frequency_cm-1": 610, "symmetry": "B2", "allowed_in": "Raman and infrared", "gruneisen_parameter": 0.96, "slope_cm-1_per_GPa": 3.2, "kinetic_energy_and_motion": "O 99%; stretches Hf–O and Zr–O"}, {"frequency_cm-1": 650, "symmetry": "A1", "allowed_in": "Raman", "gruneisen_parameter": 1.42, "slope_cm-1_per_GPa": 5.0, "kinetic_energy_and_motion": "O 100%; stretches Zr–O"}, {"frequency_cm-1": 652, "symmetry": "E", "allowed_in": "Raman and infrared", "gruneisen_parameter": 0.92, "slope_cm-1_per_GPa": 3.2, "kinetic_energy_and_motion": "O 98%; stretches Zr–O"}, {"frequency_cm-1": 706, "symmetry": "A2", "allowed_in": "neither Raman nor infrared", "gruneisen_parameter": 0.5, "slope_cm-1_per_GPa": 1.9, "kinetic_energy_and_motion": "O 100%; stretches Zr–O"}, {"frequency_cm-1": 708, "symmetry": "A1", "allowed_in": "Raman", "gruneisen_parameter": 0.49, "slope_cm-1_per_GPa": 1.9, "kinetic_energy_and_motion": "O 100%; stretches Hf–O and Zr–O"}], "bulk_modulus_GPa": 185, "percent_change_of_axes_for_1_percent_of_volume": {"a": 0.24, "c": 0.51}}, "ground_state": {"method": "r²SCAN", "program": "dft", "energy_above_hull_meV_per_atom": 32, "magnetic_order": "none"}, "notes_on_the_results": {"notes": ["The lines at 141 and 157 cm⁻¹ move too unevenly on the two sides to have a single slope. Squeezing and stretching give Grüneisen parameters of 3.03 and 1.63 at 141 cm⁻¹; 2.37 and 1.32 at 157 cm⁻¹. Any other figure for such a line is the mean of the two sides', and counts as no value.", "A separate calculation of its harmonic spectrum, by frozen waves, found no imaginary mode at its own wavevectors."]}, "run_times": {"this_property": ["r²SCAN relaxation in a fixed cell, 5 runs (12 atoms, 288 k-points): from 7 s (1 step) to 16 s (4 steps) on 16 vCPUs (AMD EPYC), summing to 59 s.", "r²SCAN DFPT Γ-point phonons with their ground state, 3 runs (12 atoms, 75 k-points): 14 to 16 s each on 16 vCPUs (AMD EPYC), summing to 44 s.", "Together these used 27 vCPU-minutes."]}}